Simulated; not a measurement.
{"formula": "KFeMo2O8", "space_group": "P-3m1", "property": "Bader charges", "method": {"name": "r²SCAN+U (U = 2.5 eV on Fe and 2.7 eV on Mo), with Bader's analysis of the density", "program": "our DFT code", "known_error": "In our tests on over 100 crystals, our DFT code's and VASP's mean charges of an element differed by 0.01 e in the median, and by about 0.3 e at most, in perchlorates, where our DFT code's match a calculation with all the electrons."}, "notes": ["Sites are numbered by element in the order of the structure's list, and are given only where an element's atoms differ by 0.05 e or more.", "A Bader charge is not an oxidation state: in a salt it's usually smaller, and in an alloy it also counts how the atoms share the space.", "Our own script averages the atoms' charges, and gives any maximum of the density on a bond between two like atoms of a non-metal or metalloid to those atoms.", "The remaining notes are on the crystal's structure and ground state.", "In our tests on oxides, the gap in r²SCAN with a U missed measured ones by 0.5 eV on average, and was about as often too wide as too narrow.", "r²SCAN+U can choose the wrong magnetic order, or give one to a crystal that really has none."], "values": {"mean_charges_e": {"K": 0.89, "Fe": 2.06, "Mo": 2.78, "O": -1.06}, "charges_of_unlike_sites_e": {"O1": -0.96, "O2": -1.1}, "mean_basin_volumes_Å3": {"K": 19.3, "Fe": 7.4, "Mo": 11.3, "O": 17.8}}, "structure": {"cell": {"a": 5.693, "c": 7.061}, "sites": [["K", "1a", 0, 0, 0], ["Fe", "1b", 0, 0, 0.5], ["Mo", "2d", "1/3", "2/3", 0.252], ["O", "2d", "1/3", "2/3", 0.0081], ["O", "6i", 0.162, 0.838, 0.331]], "relaxed_in": "r²SCAN+U (U = 2.5 eV on Fe and 2.7 eV on Mo)", "starting_structure": "a calculated one from the Materials Project"}, "ground_state": {"method": "r²SCAN+U", "program": "our DFT code", "energy_above_hull_meV_per_atom": 0, "magnetic_order": "antiferromagnetic"}, "notes_on_the_results": {"notes": ["The basins leave out 3% of the cell, where the density is under 0.001 electrons per bohr³."]}, "run_times": {"this_property": ["Our DFT code, r²SCAN+U single point with Bader charges (24 atoms, 144 k-points, spin-polarised): 54 s on 16 vCPUs (AMD EPYC)."]}}